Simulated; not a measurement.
{"formula": "LaGdCl3", "space_group": "C2/m", "property": "magnetic ground state among collinear orders", "method": {"name": "r²SCAN+rVV10", "program": "dft", "known_error": "On compounds whose moments are Gd's in our tests, it told rightly whether a magnet has a net moment or is an antiferromagnet in 74 of 88, and gave a net moment to 14 of the 68 antiferromagnets. Its competing phases and elements may have used any of our builds. Put on one zero, their energies agreed within 0.13 meV per atom in nine of ten, but about one magnetic run in fifty ended in another state."}, "notes": ["The moments are spins alone, and a site's is that within a sphere whose radius is about 0.4 of its atom's shortest bond."], "caution": "Some of these results are doubtful; see the notes after them.", "structure": {"cell": {"a": 15.417, "b": 4.029, "c": 10.214, "beta": 116.55}, "sites": [["La", "4i", 0.0907, 0, 0.4413], ["Gd", "4i", 0.3594, 0, 0.1988], ["Cl", "4i", 0.1602, 0, 0.0102], ["Cl", "4i", 0.2677, 0, 0.3756], ["Cl", "4i", 0.4585, 0, 0.7847]], "relaxed_in": "r²SCAN+rVV10", "starting_structure": "a calculated one from the Open Quantum Materials Database"}, "values": {"magnetic_order": "antiferromagnetic", "kind_of_order_is_decided_in_this_method": true, "net_moment_μB_per_formula_unit": 0.0, "site_moments_μB": {"Gd": [7.08, -7.08]}, "list_of_orders": [{"order": "the ground state's order (spins opposed in all of the Gd–Gd pairs at 4.01 Å, half at 4.44 Å, none at 5.77 Å and all at 7.13 Å)", "energy_meV_per_magnetic_atom": -26}, {"order": "spins opposed in all of the Gd–Gd pairs at 4.01 Å, half at 4.44 Å, none at 5.77 Å and none at 7.13 Å", "energy_meV_per_magnetic_atom": -25}, {"order": "spins opposed in all of the Gd–Gd pairs at 4.01 Å, half at 4.44 Å, all at 5.77 Å and none at 7.13 Å", "energy_meV_per_magnetic_atom": -25}, {"order": "spins opposed in all of the Gd–Gd pairs at 4.01 Å, half at 4.44 Å, all at 5.77 Å and all at 7.13 Å", "energy_meV_per_magnetic_atom": -24}, {"order": "parallel spins", "energy_meV_per_magnetic_atom": 0}]}, "ground_state": {"method": "r²SCAN+rVV10", "program": "dft", "energy_above_hull_meV_per_atom": 78}, "notes_on_the_results": {"notes": ["By their coarse meshes of k-points, the list's energies can be several meV off.", "Spins are opposed in all of the Gd–Gd pairs at 4.03 Å and in half at 4.44 Å. The spins form (1 1 −1) layers 1.2 to 2.5 Å apart, two up and two down.", "This is the lowest state found from 12 collinear starts. The list's distances and energies, per Gd, are from rougher runs with fewer k-points, on the structure relaxed from parallel spins. With the two compared states relaxed and with the full k-points, this state lies 27 meV per Gd below parallel spins. The list leaves out further states, from −13.5 up.", "In r²SCAN+rVV10, a gap as narrow as this crystal's is often half the real one, or less."]}}